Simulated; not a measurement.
{"film": "amorphous Ga–Zn oxide (Ga:Zn = 1:2)", "defect": "an oxygen vacancy", "method": "Plane-wave PAW DFT in VASP 6.6.1, with the potentials In_d, Ga_d_GW, Zn, O and H, at 450 eV, in a periodic amorphous cell of about 72 metal atoms, made self-consistent at the one k-point (¼, ¼, ¼). Each run begins with a rough one in PBEsol, which in a charged cell gives a BRMIX warning, as it starts from neutral atoms. Every run is a single point at a structure that r²SCAN relaxed in our DFT code, in a cell that a learned potential had quenched. A defect's structure is a minimum from a search about one site. It needn't be the lowest there, nor its charge the stable one. The cell has one defect for about 100 O, and a uniform background cancels any charge. Its O are matched to the perfect film's by the least movement, which also names any vacant site, and a distance from the defect is from the nearest of that site and its H. The O K edge is the absorption of X-rays by one O's 1s electron, in the dipole approximation, as the mean of three polarisations. The cell is made self-consistent, without spin, with a whole 1s electron or half of one taken from that O and from the cell, in the meta-GGA r²SCAN or LAK. With that density held, the empty levels are found at four special k-points. A line's energy is its level, plus the cost in total energy of the whole hole in the same functional, plus one constant for each method, which puts crystalline ZnO's highest peak at 537.6 eV, the median of seven published spectra, which span 1.1 eV. Lines are Gaussians, 1 eV wide at half height, and there are no vibrations or excitations of a second electron. Everything is for 528 to 548 eV. The edge is where the cross-section first reaches 0.25 Mb, the mean energy is weighted by it, and a peak is a maximum that stands out by 3% of the highest. An initial-state shift is the depth of r²SCAN's 1s level with no hole, less the mean in the perfect cell. For that, the levels of the half of the atoms that lie furthest from the defect are aligned with the perfect cell's. The O is the hydroxyl's, or at a vacancy the one within 4 Å whose level the vacancy changes most, up or down. It's compared with the O at the same site of the perfect film. A film's spectrum would be the mean over all its O. The initial-state shifts aren't corrected for the charged defect's periodic images or background. In, Ga and Zn count as bonded to O within 2.65, 2.35 and 2.5 Å, and to H within 2.45, 2.2 and 2.25, and H to O within 1.3.", "film's_making": "The film is modelled by 7 cubic, periodic and stoichiometric cells of 156 atoms, with no surface and no hydrogen of their own. A learned potential cooled each from a melt, at 30 K/ps from 1,900 to 700 K, at no pressure. Most compositions were cooled more slowly, but those like this one then tend to crystallise. 1 more of this film's cells was dropped for beginning to crystallise. r²SCAN relaxed the cells to zero pressure, though a cube keeps a shear stress of about 1 GPa, and aged them: it put a vacancy (neutral, and +2) or a proton at each O, or a hydride beside each metal atom, relaxed, undid that and relaxed again, and kept any form that was over 0.04 eV lower with no O–O or metal–metal bond. A wider search can still find lower ones. A sputtered or ALD film isn't made so, and its structure may differ.", "known_errors": "At three sites in r²SCAN with a whole hole, a 3×3×3 mesh in place of the four k-points changed the cross-section by 1% on average, and moved the edge and peaks by at most 0.1 eV, though a faint peak can come or go. No larger cell was tried, and no second code has repeated a spectrum.", "lab_check": "Six measured peaks of crystalline β-Ga₂O₃, In₂O₃ and Mg(OH)₂ were compared with our nearest ones. On the scale that we had fixed beforehand, from the highest peaks of ZnO and MgO, r²SCAN's with a whole hole were 1.0 eV off on average, or 30% of the peaks' spacing, which misses our bar of 15%. That matched different peaks of MgO, so after seeing the spectra we set the scale here on ZnO alone. On it the miss is 0.5 eV (15%) with a whole hole in either functional, which is no fresh test. Half a hole does as well on the oxides, but gives no separate first peak in the hydroxide. The heights weren't checked, and we found no measured spectrum of a film like these or of a defect.", "series": "O K edges: oxygen vacancies in amorphous Ga–Zn oxide (Ga:Zn = 1:2)", "cell": {"name": "cell 5, site 126", "atoms_with_no_defect": "Ga24 Zn48 O84", "side_Å": 12.67, "film's_density_g/cm³": 5.14}, "charge": "+2", "metals_about_the_vacant_site_in_the_perfect_film": "GaZn2", "atoms_within_4_Å_of_the_defect_or_described_below,_by_their_numbers_in_this_cell,_xyz_in_Å": "the vacant site: 0.00 0.00 0.00; O 127: 0.15 1.01 -1.21; Zn 60: -0.74 1.76 0.45; Ga 8: 1.62 -0.07 -1.13; Zn 70: -0.12 -2.07 0.66; O 108: 1.67 -1.57 -0.01; O 146: -2.33 0.57 0.59; O 126: -1.69 -2.23 -0.63; O 118: -0.71 -1.76 2.49; O 77: -0.45 2.11 2.29; Ga 10: -1.15 1.88 -2.32; Zn 50: -2.17 -0.36 2.36; O 131: 3.14 0.84 -0.62; Zn 26: -3.20 -1.10 -0.02; Zn 62: -1.18 -2.20 -2.50; O 79: -1.54 3.10 -0.90; O 107: 2.15 -0.66 -2.84; O 89: -2.76 0.98 -2.31; Zn 51: -3.29 1.79 -0.60; Ga 7: 3.42 1.63 1.03", "about_this_form": ["A wider search in r²SCAN has since found a lower form at this site and charge.", "The film doesn't go back once this defect is undone, so its changes include a lasting rearrangement."], "O": "atom 108", "is": "the most changed O within 4 Å", "neighbours_(and_how_many_O_each_metal_has)": "Ga at 1.87 Å (4 O), Zn at 1.97 Å (4 O), Zn at 2.03 Å (4 O), Zn at 2.43 Å (5 O)", "from_the_defect_Å": 2.29, "in_the_perfect_film": "Zn at 1.93 Å (4 O), Ga at 2.00 Å (5 O), Zn at 2.01 Å (4 O), Zn at 2.04 Å (5 O)", "moved_from_there_Å": 0.39, "initial-state_shift_in_r²SCAN_eV": 0.28, "of_which_the_change_from_the_perfect_film_eV": 0.62, "absorption_in_the_perfect_film": {"cross-section_in_Mb_at_every_0.5_eV_from_528_eV": {"r²SCAN, whole hole": "0.00 0.00 0.00 0.00 0.00 0.01 0.05 0.12 0.25 0.43 0.65 0.79 0.84 0.84 0.85 0.82 0.75 0.68 0.67 0.69 0.74 0.78 0.73 0.67 0.67 0.71 0.73 0.72 0.71 0.66 0.57 0.47 0.38 0.30 0.26 0.27 0.30 0.33 0.36 0.36 0.35", "r²SCAN, half a hole": "0.00 0.00 0.00 0.00 0.01 0.04 0.08 0.16 0.28 0.43 0.60 0.70 0.78 0.87 0.92 0.88 0.81 0.77 0.75 0.75 0.80 0.83 0.81 0.77 0.84 0.91 0.97 0.98 0.92 0.82 0.74 0.64 0.49 0.38 0.35 0.37 0.39 0.42 0.41 0.38 0.40", "LAK, whole hole": "0.00 0.00 0.00 0.00 0.00 0.03 0.08 0.17 0.30 0.48 0.67 0.76 0.77 0.80 0.81 0.76 0.71 0.66 0.65 0.67 0.72 0.73 0.68 0.64 0.66 0.68 0.70 0.70 0.69 0.63 0.55 0.47 0.38 0.30 0.26 0.27 0.31 0.34 0.36 0.35 0.34"}, "peaks_in_eV_(and_Mb)": {"r²SCAN, whole hole": "535.0 (0.85), 538.4 (0.78), 541.0 (0.73)", "r²SCAN, half a hole": "535.0 (0.92), 538.6 (0.83), 541.3 (0.99), 546.6 (0.42)", "LAK, whole hole": "534.9 (0.81), 538.3 (0.74), 541.4 (0.70), 547.1 (0.36)"}, "edge_eV": {"r²SCAN, whole hole": 532.01, "r²SCAN, half a hole": 531.9, "LAK, whole hole": 531.82}, "mean_energy_eV": {"r²SCAN, whole hole": 538.87, "r²SCAN, half a hole": 539.2, "LAK, whole hole": 538.82}}, "absorption_with_the_defect": {"cross-section_in_Mb_at_every_0.5_eV_from_528_eV": {"r²SCAN, whole hole": "0.00 0.00 0.00 0.00 0.00 0.00 0.01 0.06 0.21 0.51 0.84 1.00 1.03 1.01 0.98 0.98 0.93 0.80 0.71 0.69 0.63 0.62 0.71 0.73 0.63 0.52 0.50 0.49 0.45 0.42 0.36 0.29 0.24 0.22 0.21 0.20 0.20 0.24 0.31 0.36 0.40", "r²SCAN, half a hole": "0.00 0.00 0.00 0.00 0.00 0.01 0.03 0.11 0.25 0.44 0.64 0.81 0.94 1.01 1.10 1.19 1.08 0.92 0.90 0.86 0.76 0.83 0.97 0.95 0.81 0.74 0.71 0.65 0.61 0.55 0.43 0.34 0.30 0.27 0.23 0.22 0.25 0.31 0.36 0.38 0.42", "LAK, whole hole": "0.00 0.00 0.00 0.00 0.00 0.00 0.02 0.09 0.28 0.61 0.90 0.97 0.97 0.96 0.95 0.96 0.87 0.74 0.67 0.65 0.60 0.60 0.70 0.72 0.62 0.50 0.48 0.47 0.42 0.39 0.34 0.27 0.24 0.22 0.20 0.19 0.21 0.26 0.31 0.36 0.39"}, "peaks_in_eV_(and_Mb)": {"r²SCAN, whole hole": "533.9 (1.03), 539.3 (0.74)", "r²SCAN, half a hole": "535.5 (1.19), 539.2 (0.99)", "LAK, whole hole": "533.7 (0.98), 539.3 (0.72)"}, "edge_eV": {"r²SCAN, whole hole": 532.09, "r²SCAN, half a hole": 532.01, "LAK, whole hole": 531.95}, "mean_energy_eV": {"r²SCAN, whole hole": 538.13, "r²SCAN, half a hole": 538.47, "LAK, whole hole": 538.06}}, "change_from_the_perfect_film_eV": {"edge": {"r²SCAN, whole hole": 0.07, "r²SCAN, half a hole": 0.11, "LAK, whole hole": 0.13}, "mean energy": {"r²SCAN, whole hole": -0.74, "r²SCAN, half a hole": -0.73, "LAK, whole hole": -0.76}}, "run_times": ["r²SCAN ground state, with core levels and field gradients, in VASP, 2 runs (155 to 156 atoms): 511 to 606 s each on 16 vCPUs (AMD EPYC).", "r²SCAN single point with a core hole, and its absorption at that density, in VASP, 2 runs (155 to 156 atoms): 1,655 to 1,796 s each on 16 vCPUs (AMD EPYC, Intel Xeon).", "r²SCAN single point with half a core hole, and its absorption at that density, in VASP, 2 runs (155 to 156 atoms): 1,210 to 1,276 s each on 16 vCPUs (AMD EPYC).", "LAK single point with a core hole, and its absorption at that density, in VASP, 2 runs (155 to 156 atoms): 1,797 to 1,998 s each on 16 vCPUs (AMD EPYC).", "LAK ground state, with core levels and field gradients, in VASP, 2 runs (155 to 156 atoms): 540 to 541 s each on 16 vCPUs (AMD EPYC)."]}